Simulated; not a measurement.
{"formula": "Y2IrAg", "space_group": "P4/mmm", "property": "Bader charges", "method": {"name": "r²SCAN, with Bader's analysis of the density", "program": "our DFT code", "known_error": "In our tests on over 100 crystals, our DFT code's and VASP's mean charges of an element differed by 0.01 e in the median, and by about 0.3 e at most, in perchlorates, where our DFT code's match a calculation with all the electrons."}, "notes": ["A Bader charge is not an oxidation state: in a salt it's usually smaller, and in an alloy it also counts how the atoms share the space.", "Our own script averages the atoms' charges, and gives any maximum of the density on a bond between two like atoms of a non-metal or metalloid to those atoms.", "Electrons between the atoms, as in an electride, count as an atom's unless the density has a maximum there.", "The values leave out spin–orbit coupling."], "caution": "The crystal's structure or ground state is in some doubt; see the notes after the results.", "structure": {"cell": {"a": 3.484, "c": 7.214}, "sites": [["Y", "2g", 0, 0, 0.2289], ["Ir", "1c", 0.5, 0.5, 0], ["Ag", "1d", 0.5, 0.5, 0.5]], "relaxed_in": "r²SCAN", "starting_structure": "a calculated one from the Open Quantum Materials Database"}, "values": {"mean_charges_e": {"Y": 1.65, "Ir": -2.04, "Ag": -1.27}, "mean_basin_volumes_Å3": {"Y": 15.3, "Ir": 28.8, "Ag": 28.1}}, "ground_state": {"method": "r²SCAN", "program": "our DFT code", "energy_above_hull_meV_per_atom": 22, "magnetic_order": "none"}, "notes_on_the_results": {"notes": ["The remaining notes are on the crystal's structure and ground state.", "Another structure of this formula, one from the Materials Project in space group Fm-3m, lies 7 meV per atom below the crystal."]}, "run_times": {"this_property": ["Our DFT code, r²SCAN single point with Bader charges (4 atoms, 2,352 k-points): 25 s on 4 vCPUs (AMD EPYC)."]}}